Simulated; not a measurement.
{"formula": "BaCa2Bi2", "space_group": "P-3m1", "property": "lattice thermal conductivity", "of": {"temperature_K": 600}, "method": {"name": "the phonons' Boltzmann equation with three-phonon, four-phonon and isotope scattering, and wave-like tunnelling between branches, on forces from r²SCAN+rVV10", "program": "The DFT code, phono3py 4.13 and FourPhonon 1.3, with our own scripts for the force constants", "known_error": "In our test of r²SCAN near 300 K on 44 crystals that are bonded in three dimensions, it lay typically 13% above single crystals' measured values and 50% above polycrystals', and one in ten was off by a factor of 2."}, "notes": ["The crystal is taken as perfectly ordered, and any mixing of its elements on one kind of site, as in a solid solution, would usually lower the conductivity, and greatly if their masses differ widely.", "The conductivity is a mean over directions, for the perfect lattice as it is at 0 K, whether or not that survives to this temperature.", "The force constants were fitted to the forces in 114 randomly displaced supercells, with Born charges found by perturbation theory with r²SCAN.", "The strongest bonds set the cubic forces' share, which says little of a loosely held atom.", "The carriers' medians are weighted by the heat that each mode carries, and that of the free path needn't be the product of the other two. These medians follow whichever modes still carry the heat, so more scattering can raise them.", "Branches are counted from the lowest at each wavevector.", "The phonons' mesh has 2,601 wavevectors, and a listed mode's share of the heat is that of all its equivalent wavevectors together. The modes nearest Γ also stand for the longer waves that the mesh misses, so their shares, and those of the lowest frequencies, depend on the mesh. The four-phonon rates are sampled at random, so the lifetime and share of a mode that is scattered mostly that way can be far off.", "Tunnelling between branches is in the conductivity, and is left out of the shares of the heat and of the medians.", "Wavevectors q are in the reciprocal axes of the conventional cell.", "The vibrations are calculated without spin–orbit coupling, which can shift them with such heavy atoms.", "The remaining notes are on the crystal's structure and ground state.", "Without spin–orbit coupling, the gap in r²SCAN+rVV10 of a compound of Pb, Bi or Po can be far wider than the real one, as it is in PbTe and Bi₂Te₃.", "With spin–orbit coupling a gap in r²SCAN+rVV10 is usually too narrow, so it needn't be nearer the real one than the gap without."], "caution": "Some of these results are doubtful; see the notes after them.", "structure": {"cell": {"a": 5.243, "c": 8.428}, "sites": [["Ba", "1a", 0, 0, 0], ["Ca", "2d", "1/3", "2/3", 0.3631], ["Bi", "2d", "1/3", "2/3", 0.7525]], "relaxed_in": "r²SCAN+rVV10", "starting_structure": "a calculated one from the Open Quantum Materials Database"}, "values": {"conductivity_W_per_m_K": 1.4, "conductivity_by_axis_W_per_m_K": {"a": 1.4, "b": 1.4, "c": 1.4}, "isotopically_pure_conductivity_W_per_m_K": 1.4, "conductivity_in_100_nm_grains_W_per_m_K": 1.1, "frequency_below_which_heat_is_carried_in_100_nm_grains_cm-1": {"50%": 41, "90%": 67}, "percent_of_heat_by_the_lowest_three_branches_in_100_nm_grains": 74, "lattice_thermal_diffusivity_mm2_per_s": 1.3, "isochoric_heat_capacity_MJ_per_m3_K": 1.03, "heat_carriers": {"median_free_path_nm": 17, "median_speed_km_per_s": 1.6, "median_lifetime_ps": 10.0, "percent_of_heat_capacity_that_carries_half_the_heat": 2.5}, "frequency_below_which_heat_is_carried_cm-1": {"50%": 38, "90%": 64}, "percent_of_heat_by_frequency_cm-1": {"0 to 10": 5, "10 to 20": 15, "20 to 30": 17, "30 to 40": 18, "40 to 50": 19, "50 to 60": 13, "60 to 70": 7, "70 to 80": 2, "over 80": 5}, "percent_of_heat_by_branch": {"1": 24, "2": 25, "3": 28, "4": 8, "5": 7, "6": 2, "7 to 15": 6}, "modes_that_carry_the_most_heat": [{"branch": 2, "at": "q = (1/17, 0, 1/9)", "equivalent_wavevectors": 6, "frequency_cm-1": 11, "speed_km_per_s": 1.9, "lifetime_ps": 100, "percent_of_heat": 2.1}, {"branch": 3, "at": "q = (0, 1/17, 1/9)", "equivalent_wavevectors": 6, "frequency_cm-1": 20, "speed_km_per_s": 3.1, "lifetime_ps": 34, "percent_of_heat": 1.9}, {"branch": 3, "at": "q = (1/17, 0, 0)", "equivalent_wavevectors": 6, "frequency_cm-1": 14, "speed_km_per_s": 3.1, "lifetime_ps": 28, "percent_of_heat": 1.8}, {"branch": 1, "at": "q = (1/17, 0, 1/9)", "equivalent_wavevectors": 6, "frequency_cm-1": 10, "speed_km_per_s": 1.5, "lifetime_ps": 120, "percent_of_heat": 1.5}, {"branch": 3, "at": "q = (0, 0, 1/9)", "equivalent_wavevectors": 2, "frequency_cm-1": 12, "speed_km_per_s": 2.7, "lifetime_ps": 80, "percent_of_heat": 1.4}, {"branch": 3, "at": "q = (1/17, 1/17, 1/9)", "equivalent_wavevectors": 12, "frequency_cm-1": 28, "speed_km_per_s": 3.0, "lifetime_ps": 12, "percent_of_heat": 1.0}, {"branch": 3, "at": "q = (1/17, 1/17, 0)", "equivalent_wavevectors": 6, "frequency_cm-1": 23, "speed_km_per_s": 3.0, "lifetime_ps": 23, "percent_of_heat": 1.0}, {"branch": 1, "at": "q = (0, 1/17, 1/9)", "equivalent_wavevectors": 6, "frequency_cm-1": 10, "speed_km_per_s": 1.6, "lifetime_ps": 69, "percent_of_heat": 1.0}], "heat_capacity_weighted_anharmonic_linewidth_percent_of_frequency": 2.9, "cubic_forces_at_classical_thermal_displacements_percent_of_harmonic": 29, "four_phonon_percent_of_heat_carrying_phonons_scattering": 18, "tunnelling_percent_of_conductivity": 4}, "ground_state": {"method": "r²SCAN+rVV10", "program": "dft", "energy_above_hull_meV_per_atom": 0, "magnetic_order": "none"}, "notes_on_the_results": {"notes": ["The conductivity would be 27% higher without four-phonon scattering, and 1% lower in the relaxation-time approximation.", "Our own correction for the longest sound waves, which phono3py's mesh samples poorly, gives 6% of the conductivity.", "The grains' walls are taken to scatter every phonon. The conductivity in grains includes 0.06 W/(m K) of tunnelling, which was calculated again with the walls' scattering added to the modes' widths.", "Tunnelling isn't calculated again for the mean values without four-phonon scattering and with one isotope of each element, but is held at 0.06 W/(m K).", "By the fitted force constants, the lowest optical mode at Γ is 56 cm⁻¹, moving the atoms mostly perpendicular to c, with 92% of its kinetic energy on Bi; and the lowest mode of the waves that double the cell, at A, is 37 cm⁻¹, moving the atoms mostly perpendicular to c, with 60% of its kinetic energy on Bi and 35% on Ba. Under 40 cm⁻¹ the fit can be off by tens of cm⁻¹, and can hide a weak instability. A mode can be low because its atoms are heavy, so these shares needn't show which atom is held most loosely.", "A separate calculation of its harmonic spectrum, by frozen waves, found no imaginary mode at its own wavevectors."]}, "run_times": {"this_property": ["Drawing of randomly displaced supercells: 1 s on 4 vCPUs (AMD EPYC).", "r²SCAN+rVV10 single point, 72 runs: from 8 s (25 atoms, 2×2×2 k-mesh) to 21 s (30 atoms, 18 k-points) on 16 vCPUs (AMD EPYC), summing to 15 min.", "r²SCAN+rVV10 single point, 46 runs: from 15 s (20 atoms, 8 k-points) to 24 s (20 atoms, 2×2×2 k-mesh) on 4 vCPUs (AMD EPYC), summing to 15 min.", "r²SCAN DFPT permittivity and Born charges with their ground state (5 atoms, 100 k-points, 245-point k-mesh for the density and further k-points of its own for the field's response): 84 s on 4 vCPUs (AMD EPYC).", "phono3py and FourPhonon, phonon Boltzmann transport with three-phonon scattering and randomly sampled four-phonon processes, after a fit of force constants to given forces (5 atoms, 2,601 three-phonon q-points): 2.3 min on 16 vCPUs (Intel Xeon).", "Together these used 5.7 vCPU-hours."]}}